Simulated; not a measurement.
{"formula": "La2Cu4Al3Sn", "space_group": "P-4m2", "property": "Bader charges", "method": {"name": "r²SCAN, with Bader's analysis of the density", "program": "our DFT code", "known_error": "In our tests on over 100 crystals, our DFT code's and VASP's mean charges of an element differed by 0.01 e in the median, and by about 0.3 e at most, in perchlorates, where our DFT code's match a calculation with all the electrons."}, "notes": ["Sites are numbered by element in the order of the structure's list, and are given only where an element's atoms differ by 0.05 e or more.", "A Bader charge is not an oxidation state: in a salt it's usually smaller, and in an alloy it also counts how the atoms share the space.", "Our own script averages the atoms' charges, and gives any maximum of the density on a bond between two like atoms of a non-metal or metalloid to those atoms.", "Electrons between the atoms, as in an electride, count as an atom's unless the density has a maximum there.", "The values leave out spin–orbit coupling."], "values": {"mean_charges_e": {"La": 1.49, "Cu": -1.3, "Al": 0.87, "Sn": -0.41}, "charges_of_unlike_sites_e": {"Cu1": -1.41, "Cu2": -1.39, "Cu3": -1.2, "Al1": 0.73, "Al2": 0.95}, "mean_basin_volumes_Å3": {"La": 22.4, "Cu": 21.1, "Al": 13.2, "Sn": 24.5}}, "structure": {"cell": {"a": 4.322, "c": 10.356}, "sites": [["La", "2g", 0, 0.5, 0.2378], ["Cu", "1a", 0, 0, 0], ["Cu", "1b", 0.5, 0.5, 0], ["Cu", "2g", 0, 0.5, 0.6426], ["Al", "1c", 0.5, 0.5, 0.5], ["Al", "2g", 0, 0.5, 0.8838], ["Sn", "1d", 0, 0, 0.5]], "relaxed_in": "r²SCAN", "starting_structure": "a calculated one from the Alexandria database"}, "ground_state": {"method": "r²SCAN", "program": "our DFT code", "energy_above_hull_meV_per_atom": 96, "magnetic_order": "none"}, "run_times": {"this_property": ["Our DFT code, r²SCAN single point with Bader charges (10 atoms, 432 k-points): 41 s on 4 vCPUs (AMD EPYC)."]}}